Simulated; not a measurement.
{"formula": "CuNbO3", "space_group": "C2/m", "property": "point defect", "of": {"defect": "Ti on Nb's site", "site": ["Nb", "4h", 0, 0.2015, 0.5]}, "method": {"name": "HSE06 supercell at one k-point, with the atoms held where r²SCAN left them after a search in PBEsol, and corrected for its size", "program": "VASP 6.6.1, with our DFT code for the band gap and the permittivities, and pydefect 0.10.1 for the correction", "known_error": "Only two deep acceptors' levels were checked, which were 0.06 and 0.13 eV deeper than measured; it binds localised holes less deeply than our study in r²SCAN, by up to 2 eV in the widest gaps."}, "notes": ["Charges from +1 to −1 were calculated, in a supercell of 80 atoms whose images lie 10.9 Å apart. There, at one mean-value k-point, away from Γ, VASP relaxed nine defect structures with PBEsol, and then, with r²SCAN, the best at each charge that the defect held. A relaxation stops, often at its first step in the second functional, once it is predicted to gain under 4 meV more in the first or 8 meV in the second, and that gain is counted. One that runs out of steps may have up to 50 meV left. The size correction (after Kumagai and Oba) uses a static permittivity of 10 to 26 by axis. Of two sites it is on the one that is lowest at a charge of −1, by 0.11 eV in PBEsol. Its other charges were started only there, and on another site its levels may differ.", "Where Ti has a partly filled d or f shell, its levels are less sure, since its structures and spins are r²SCAN's, and a hybrid too can misplace such a shell.", "Only the nearest neighbours are listed, so longer bonds may be left out.", "The remaining notes are on the crystal's structure and ground state.", "r²SCAN binds monovalent Cu in oxides too weakly against divalent Cu and the metal, by about 0.1 eV for each Cu atom in our test against measurement. So it makes Cu₂O unstable against CuO and Cu, though the real one is stable.", "r²SCAN puts Cu's and Ag's filled d levels too high, so such a compound's gap is typically 0.8 to 1.5 eV too narrow, and can close."], "caution": "Some of these results are doubtful; see the notes after them.", "values": {"host_band_gap_eV": 2.21, "stable_charges": [0, -1], "further_charges_may_be_stable": true, "transition_levels": [{"charges": "0/-1", "above_valence_band_eV": null, "below_conduction_band_eV": null}]}, "structure": {"cell": {"a": 9.545, "b": 8.549, "c": 6.746, "beta": 90.47}, "sites": [["Cu", "4g", 0, 0.1536, 0], ["Cu", "4i", 0.2184, 0, 0.2057], ["Nb", "4h", 0, 0.2015, 0.5], ["Nb", "4i", 0.2519, 0, 0.7297], ["O", "4i", 0.1287, 0, 0.4435], ["O", "4i", 0.3161, 0, 0.9803], ["O", "8j", 0.0956, 0.1636, 0.761], ["O", "8j", 0.131, 0.3381, 0.3913]], "relaxed_in": "r²SCAN", "starting_structure": "a measured one from the Crystallography Open Database"}, "ground_state": {"method": "r²SCAN", "program": "our DFT code", "energy_above_hull_meV_per_atom": 32, "magnetic_order": "none"}, "notes_on_the_results": {"notes": ["VASP then ran HSE06 on two of the defect's structures and on the perfect cell, with the atoms held. Those are the states that were stable in r²SCAN or might become so, and the hybrid hasn't tested any other charge. The valence-band top is the perfect cell's highest level, moved by r²SCAN's step from its k-point to the true top, and the gap of 2.2 eV is HSE06's by our DFT code.", "A carrier is widely spread in the hybrid. In so small a cell its exchange with itself and the size correction then make its level too deep, so that isn't settled. In our tests such acceptors came out 0.15 to 0.35 eV deeper than measured.", "As the Fermi level rises through the gap, the defect's charge goes from 0 to −1. (0/−1) isn't settled, and came out 0.45 eV above the valence-band top and 1.75 eV below the conduction-band bottom. No positive state was found to be stable in the gap (but no starting structure put a second hole into the first one's distortion).", "Counting from the valence-band top, the study from r²SCAN's energies, in the same gap, has (0/−1) at 0.46 eV. That study's energy at a charge of 0 isn't plain r²SCAN's, whose self-interaction tends to spread a carrier. The trapped hole's energy is taken from its orbital, as calculated in the same structure without that carrier.", "At a charge of −1, it has 6 O at 1.85 to 2.09 Å, where Nb had 6 O at 1.87 to 2.15 Å. At a charge of 0, with one unpaired electron and 86% of the atoms' spin on three Cu, it has 6 O at 1.85 to 2.08 Å, where Nb had 6 O at 1.87 to 2.15 Å.", "At a charge of 0 a carrier has a wide orbital, which in so small a cell gains up to 0.12 eV too much by exchange with itself, so it may be bound that much less. With self-interaction taken out, the study in r²SCAN traps a hole 0.46 eV from the valence-band top, at a charge of 0. Methods can differ by half an eV or more on such a carrier, even on one structure."]}, "run_times": {"this_property": ["Our DFT code, r²SCAN single point (20 atoms, 36 k-points): 9 s on 4 vCPUs (AMD EPYC).", "Our DFT code, HSE06 single point with band energies (20 atoms, 75 k-points, bands at 5 k-points): 4.6 min on 16 vCPUs (AMD EPYC).", "Our DFT code, r²SCAN single point with band energies (20 atoms, 72 k-points, bands at 4 k-points): 12 s on 4 vCPUs (AMD EPYC).", "Our DFT code, r²SCAN DFPT Γ-point phonons, permittivity and Born charges with their ground state (20 atoms, 96 k-points, further k-points of its own for the field's response): 1.8 min on 16 vCPUs (AMD EPYC).", "pydefect, finite-size charge corrections, 16 runs: 2 to 4 s each on 4 vCPUs (AMD EPYC), summing to 48 s.", "Its runs, timed or not, include those on the perfect crystal, and the semilocal search for the defect's structures."]}}